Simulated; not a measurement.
{"fragment": "SiFI2", "formula": "SiFI2", "face": "CsCl-type RuSi(110)", "about": "Part of a network of reactions for the thermal atomic layer deposition of RuSi on itself. The slab was cut from the crystal at rev-vdW-DF2's lattice (a = 2.931 Å), and is 6.3 Å thick, with its lowest 50% of atoms held and Ru and Si outermost. In rev-vdW-DF2 it had the lowest surface energy of 8 endings of 5 low-index faces that aren't polar, each in its smallest cell, at chemical potentials midway between those of the film's equilibria with its two neighbouring solids. In rev-vdW-DF2's tests of this slab with Cl, CO and an adatom, a finer k-mesh than the energies' moved an energy of adsorption by up to 0.03 eV (1.5%), a wider cell (where the site was the same) by 0.02 eV (1.1%), and more held layers by 0.04 eV (2.2%), where the percentages are of those energies' mean size. The film is taken to be this form of the crystal, though it may grow in another, or be amorphous.", "method": "Plane-wave PAW DFT. rev-vdW-DF2 made the structures and vibrations, from starts that learned potentials proposed, and r²SCAN+rVV10, optB88-vdW and RPBE are single points on those structures. optB88-vdW is close kin to rev-vdW-DF2, so their agreement shows little, and RPBE has no dispersion, so it binds large fragments too weakly. A star marks what is adsorbed. Each fragment is alone in its cell on a clean face, where a film that grows is crowded and rough. Energies are electronic, with no zero-point energy unless they say so. The slab is Ru32Si32, with its lowest 32 atoms held, in a cell of 0.97 nm² by 22.5 Å, with a dipole correction. Its k-mesh is 2×2 shifted for structures and 3×3 for energies, which are extrapolated from a Gaussian smearing of 0.2 eV. Each energy had a search for lower electronic states. rev-vdW-DF2's also tested for a magnet, and the other methods have spin only where it found one. Free molecules and solids were relaxed in rev-vdW-DF2 too, in cells and meshes of their own, and each method has one cutoff for them and the slab. Atoms count as bonded within 1.22 times the sum of their covalent radii plus 0.1 Å, and hollows of different stacking aren't told apart. Wavenumbers are with the slab held still, so by the reduced mass the stretch of a bond to one of its atoms is too low, by up to about half where that atom is much the lighter.", "search": "The learned potential PET-MAD relaxed 112 starts, which were made by docking it at random sites. It then tried 64 changes to the lowest. Another learned potential relaxed 144 more starts. DFT relaxed 2 of the proposed structures.", "known_errors": ["Against 9 binding energies of H, O and small molecules on Ru, Rh and Ir, derived from measurements, the mean absolute error was 0.33 eV (29% of the mean size) in rev-vdW-DF2, 0.49 (43%) in r²SCAN+rVV10, 0.33 (29%) in optB88-vdW and 0.29 (25%) in RPBE. In rev-vdW-DF2, all of them were too strong. RPBE's error is mostly that of NH₃ and two alkanes, which it binds too weakly or not at all. In rev-vdW-DF2, 7 differences between them of over 0.2 eV (0.61 on average) were 25% off, and 100% had the right sign. So rev-vdW-DF2 missed our pass mark (0.2 eV and 25%, with differences under 50% off and 85% right in sign). Trends between faces are barely tested. No measured case had a halogen, a precursor or a large ligand, or was on Mo or a compound.", "A random 75 early fragments were searched again, about three times as hard and from another seed. In rev-vdW-DF2 that found a state over 0.1 eV lower (3% of a mean formation energy) in 6 of them, by at most 0.8 eV. The larger ones among them had had about 50 to 65 starts on PET-MAD, where later ones have 112."], "first_starts_that_became_something_else_on_PET-MAD": {"SiFI* + I*": 2, "SiF* + 2 I*": 1}, "formation_energy_eV": {"reaction": "HF(g) + SiH4(g) + 2 HI(g) → SiFI2* + 3.5 H2(g)", "rev-vdW-DF2": -4.75, "r²SCAN+rVV10": -4.94, "optB88-vdW": -4.75, "RPBE": -3.27, "range": "1.67 eV, 38% of their mean size (0.19 eV without RPBE)", "signs": "agree"}, "in_rev-vdW-DF2": {"bonded": "Si to 1 Ru; I to 1 Ru (×2)", "bonds_to_the_slab_Å": {"Si2–Ru(s)": [2.31], "I3–Ru(s)": [2.84], "I4–Ru(s)": [2.81]}, "own_bonds_Å": {"F1–Si2": 1.61, "Si2–I3": 2.62, "Si2–I4": 2.74}, "bader_charge_e": 0.03, "bader_charges_e": {"F1": -0.86, "Si2": 1.46, "I3": -0.31, "I4": -0.27}, "work_function_eV": {"clean": 5.14, "with_it": 5.0}, "d_band_centre_of_the_bonded_atoms_when_clean_eV": -1.33, "largest_move_of_a_slab_atom_Å": 0.17, "wavenumbers_cm-1": "33 44 56 75 90 101 136 142 187 251 326 831", "structure_Å": "F1 0.00 0.00 3.51; Si2 -0.06 -0.91 2.18; I3 -1.90 -2.67 2.79; I4 2.22 -2.35 2.66; Ru(s) -0.42 -0.34 -0.03; Ru(s) -2.16 -2.72 -0.03; Ru(s) 2.92 -2.71 -0.04"}, "run_times": ["a search for a fragment's poses with the learned potential PET-MAD (68 atoms): 222 s on 16 vCPUs (AMD EPYC).", "relaxations with a learned potential, and not DFT (68 atoms): 13 s on one shared H100.", "rev-vdW-DF2 relaxation of a slab, 3 runs (64 to 68 atoms): 22 to 372 s each on 16 vCPUs (AMD EPYC, Intel Xeon).", "rev-vdW-DF2 single point on a slab, with a search for lower electronic states, 3 runs (64 to 68 atoms): 13 to 178 s each on 16 vCPUs (AMD EPYC).", "r²SCAN+rVV10 single point on a slab, with a search for lower electronic states, 2 runs (64 to 68 atoms): 57 to 97 s each on 16 vCPUs (AMD EPYC).", "optB88-vdW single point on a slab, with a search for lower electronic states, 2 runs (64 to 68 atoms): 25 to 28 s each on 16 vCPUs (AMD EPYC).", "RPBE single point on a slab, with a search for lower electronic states, 2 runs (64 to 68 atoms): 15 to 25 s each on 16 vCPUs (AMD EPYC).", "rev-vdW-DF2 force constants of an adsorbate by finite differences in the DFT code (68 atoms): 173 s on 16 vCPUs (AMD EPYC)."]}